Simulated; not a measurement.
{"material": "amorphous SiO₂/largely crystalline HfO₂ with an oxide layer of 75% Zr and 25% Dy", "family": "dipole layers between amorphous silica and largely crystalline hafnia", "design": {"dopant": "Dy", "codopant": "Zr", "share": 75}, "added_cations_1e14_per_cm2": {"Dy": 1.81, "Zr": 5.44}, "method": "Learned potentials made this structure. NEP89 quenched the two films, and PET-MAD relaxed them, and then, with every mass set to 25 u, melted the middle of the stack at 5000 K, held it at 3200 K for 4.5 ps, cooled it to 1400 K in 9 ps and then to 100 K, and relaxed it. r²SCAN in our DFT code at 500 eV (PAW, Γ point, dipole correction) then relaxed it for up to 12 steps, towards 0.12 eV/Å. Atoms tagged 0 stayed where the potentials put them, and those tagged 2 moved as one body. The undoped stacks' and crystalline oxides' values were calculated beforehand in our DFT code, with the same PAW files. A threshold shift is the vacuum step of a blank, which is the same stack with a layer of HfO₂, less this stack's. The learned potential is poor for open 4f shells, so it melted Y in place of Dy, and only the DFT relaxation tells the two apart. There Dy is trivalent, with its 4f electrons held in the core, so their levels are left out of the gap.", "check_against_measurements": "This method missed its check: for six elements, differences between mean shifts were 0.32 V off, where 0.25 was allowed and predicting no change gives 0.44. That supports a large change's direction, and not its size. The other quantities are unchecked. Measured with Dy alone, in other stacks: about −0.25 V from a 1 nm cap, of which an unknown share reached the interface (Van Elshocht et al., Journal of Vacuum Science and Technology B 27, 209, 2009). No measured shift was compared for Zr.", "limits": "There is no silicon channel, gate metal or fixed charge, and the layer was put at the interface by hand. The potentials have no explicit long-range electrostatics. PET-MAD's energies favour large dipoles more than r²SCAN's do, so it probably exaggerates differences between layers. The slab's free faces can set its gap. The melt's height is fixed by an assumed volume for each oxide, which the added thickness mostly repeats.", "note": "This is one small glass. Its step scatters from glass to glass by 0.6 to 1.2 V, depending on the layer, so only the mean of many is a prediction. A state's shares are as our DFT code divides it among the atoms, and another division would give other shares.", "caution": "Some of these results are doubtful; see the notes after them.", "zero_of_the_shifts": "The blank only adds HfO₂ to HfO₂, which should shift nothing, yet its vacuum step lies 0.26 ± 0.05 V from that of the stack with no layer, for an unknown cause. So the zero of these shifts is unsure by about that much, and those from the blank were mostly more negative than the measured ones. This layer's mean shift is negative from the blank and positive from the stack with no layer, so the calculation doesn't show which way it moves a threshold.", "threshold_shift_of_all_cells_V": {"mean": -0.199, "standard_error": 0.063, "cells": 128, "mean_from_the_stack_with_no_layer": 0.065}, "r2SCAN": {"vacuum_step_hafnia_less_silica_eV": -1.403, "slab_gap_eV": 4.227, "highest_filled_state_shares": {"O": 0.95, "Si": 0.0, "Hf": 0.05, "Zr": 0.0, "Dy": 0.0}, "lowest_empty_state_shares": {"O": 0.38, "Si": 0.0, "Hf": 0.22, "Zr": 0.39, "Dy": 0.01}, "threshold_shift_V": 0.519, "largest_force_left_eV_per_angstrom": 0.144, "dopants": {"Dy": {"effective_coordination_number": 5.16, "oxygen_bond_angstrom": 2.232, "share_of_its_oxygens_on_Si": 0.45, "share_of_its_oxygens_on_Hf": 0.55}, "Zr": {"effective_coordination_number": 4.83, "oxygen_bond_angstrom": 2.054, "share_of_its_oxygens_on_Si": 0.33, "share_of_its_oxygens_on_Hf": 0.58}}, "Si_O_Si_bridges": 43, "oxygens_on_one_Si": 10, "O_O_bonds": 0}, "structure_from_the_learned_potentials": {"cell_angstrom": [10.5, 10.5, 29.0], "elements": "O Si O O O O Si O O O Si O O Si O O Si Si Si O O Si O O O Si Si O Si O O O Si O O Si Si O O Si O Si O Si O O O O Si Si O O Si O O Si O O Si O O O O O O O Si O O O Si O O O Hf O O O O O Hf O O Hf O O Hf O O O Hf O O O Hf O O O Hf O Hf O O O O O O O O O O O Hf O O Hf Hf Hf O O Hf O O Hf Hf Hf Hf Hf Hf Hf O O O Hf Hf Hf O O O O O O Hf O O Zr O O Zr Dy O O O Dy O O Zr O Zr O O Zr O Zr O O O", "tags": "01001000101100110111010010110011010010011000100000010010000101110110111111221222111211221221211221211122211212222211212222212122211111112111121211111111111111111111111", "positions_angstrom": [[7.891, 5.193, 6.246], [9.225, 2.192, 10.431], [6.822, 0.282, 7.976], [1.609, 0.13, 7.927], [1.945, 1.479, 10.2], [0.536, 1.276, 5.805], [8.693, 3.921, 6.911], [8.406, 7.182, 7.948], [1.22, 8.623, 12.304], [0.491, 7.145, 7.84], [8.611, 4.933, 9.918], [7.828, 1.7, 9.787], [2.058, 3.404, 5.297], [9.74, 7.282, 8.886], [9.645, 6.164, 10.053], [7.053, 8.932, 9.865], [4.563, 2.6, 8.185], [2.476, 7.834, 11.512], [2.234, 4.857, 11.253], [7.104, 5.394, 10.088], [5.439, 8.671, 7.68], [7.065, 8.732, 11.503], [3.94, 5.146, 5.158], [1.858, 6.798, 5.567], [2.608, 5.121, 9.685], [4.308, 0.776, 5.856], [5.883, 6.014, 10.942], [9.56, 10.337, 14.266], [6.03, 9.64, 8.83], [7.02, 7.79, 5.774], [4.58, 9.958, 15.786], [3.907, 0.979, 11.84], [7.302, 1.797, 8.242], [9.942, 8.734, 9.503], [4.41, 7.724, 5.412], [0.564, 7.515, 6.244], [9.072, 1.119, 15.126], [9.622, 7.086, 5.616], [4.414, 2.258, 5.108], [3.254, 2.143, 10.938], [9.833, 1.512, 11.751], [1.221, 1.483, 8.729], [6.127, 2.892, 8.283], [3.434, 6.524, 5.894], [5.336, 4.94, 11.991], [3.928, 3.719, 7.23], [5.436, 10.142, 5.499], [4.317, 1.161, 7.448], [8.194, 6.815, 6.367], [3.628, 3.622, 5.642], [8.135, 2.38, 6.958], [2.558, 6.28, 12.044], [0.884, 2.815, 6.226], [3.536, 6.479, 7.504], [10.175, 1.622, 9.199], [1.424, 10.497, 6.305], [8.848, 4.271, 8.471], [2.868, 0.084, 5.568], [5.616, 8.594, 6.063], [8.936, 3.714, 10.939], [0.703, 9.109, 5.986], [3.712, 8.809, 11.892], [3.026, 3.484, 11.845], [4.801, 10.141, 9.792], [10.112, 3.799, 6.137], [4.12, 2.641, 9.701], [3.348, 6.472, 9.124], [1.507, 2.741, 7.742], [4.808, 6.505, 9.827], [8.516, 8.9, 12.1], [4.61, 10.077, 11.417], [2.489, 7.7, 9.868], [3.149, 0.885, 20.29], [6.536, 6.009, 20.241], [10.108, 0.615, 22.363], [8.36, 9.999, 22.076], [10.359, 3.327, 19.535], [6.608, 9.677, 23.888], [8.359, 7.275, 21.884], [8.356, 2.026, 21.877], [9.885, 4.895, 18.384], [0.034, 7.521, 15.189], [3.624, 2.192, 16.36], [4.857, 8.529, 23.465], [8.284, 3.478, 18.041], [10.185, 0.908, 20.203], [1.357, 8.531, 23.469], [1.356, 4.752, 22.079], [8.206, 8.768, 18.113], [4.857, 10.0, 22.073], [8.357, 3.276, 23.463], [6.578, 0.719, 20.285], [8.358, 4.75, 22.076], [2.641, 7.165, 15.999], [8.366, 7.519, 19.739], [3.108, 1.984, 23.832], [3.112, 7.235, 23.841], [4.771, 8.621, 18.258], [6.607, 5.864, 22.367], [1.749, 3.924, 16.698], [1.579, 2.161, 19.736], [6.576, 8.513, 20.101], [4.855, 4.752, 22.077], [6.604, 7.236, 23.836], [6.606, 1.984, 23.83], [5.381, 0.966, 18.021], [10.115, 8.559, 19.875], [4.854, 7.276, 21.881], [0.885, 6.176, 17.953], [4.855, 2.026, 21.876], [10.104, 1.983, 23.835], [1.357, 10.001, 22.076], [3.107, 0.615, 22.361], [1.354, 7.278, 21.886], [3.059, 6.544, 20.191], [8.447, 2.133, 19.717], [8.359, 8.528, 23.467], [6.635, 9.916, 18.666], [3.106, 9.677, 23.889], [1.354, 2.028, 21.879], [4.856, 3.276, 23.462], [10.109, 9.675, 23.892], [10.105, 7.233, 23.845], [1.227, 7.328, 19.642], [10.107, 5.866, 22.37], [1.028, 5.845, 15.796], [1.356, 3.279, 23.465], [6.609, 0.613, 22.361], [3.106, 5.867, 22.369], [8.031, 3.624, 15.88], [10.052, 6.036, 20.186], [4.846, 5.664, 18.238], [7.55, 1.362, 15.711], [6.618, 4.707, 18.599], [4.91, 7.199, 19.704], [4.83, 1.927, 19.733], [6.606, 4.425, 23.89], [6.49, 3.222, 19.879], [8.251, 0.743, 18.403], [1.835, 8.782, 18.38], [5.957, 3.635, 16.889], [10.106, 4.424, 23.892], [3.197, 8.83, 16.837], [3.105, 4.425, 23.892], [8.184, 6.014, 18.339], [0.267, 3.249, 13.114], [5.36, 2.319, 14.17], [3.977, 4.852, 15.175], [3.828, 4.188, 17.009], [10.119, 9.824, 11.202], [10.093, 1.222, 16.38], [1.363, 1.965, 14.116], [6.411, 7.282, 11.797], [10.218, 10.144, 18.323], [9.151, 2.624, 14.385], [0.803, 4.805, 14.139], [5.316, 4.227, 13.859], [9.653, 4.804, 16.317], [5.358, 1.23, 15.874], [6.054, 9.884, 12.104], [1.781, 9.99, 15.724], [0.64, 9.095, 14.373], [7.082, 4.718, 14.617], [1.619, 1.901, 16.114], [3.342, 3.204, 19.09], [1.444, 1.172, 18.072], [0.759, 4.316, 11.452]]}, "structure_after_r2SCAN": {"cell_angstrom": [10.5, 10.5, 29.0], "elements": "O Si O O O O Si O O O Si O O Si O O Si Si Si O O Si O O O Si Si O Si O O O Si O O Si Si O O Si O Si O Si O O O O Si Si O O Si O O Si O O Si O O O O O O O Si O O O Si O O O Hf O O O O O Hf O O Hf O O Hf O O O Hf O O O Hf O O O Hf O Hf O O O O O O O O O O O Hf O O Hf Hf Hf O O Hf O O Hf Hf Hf Hf Hf Hf Hf O O O Hf Hf Hf O O O O O O Hf O O Zr O O Zr Dy O O O Dy O O Zr O Zr O O Zr O Zr O O O", "tags": "01001000101100110111010010110011010010011000100000010010000101110110111111221222111211221221211221211122211212222211212222212122211111112111121211111111111111111111111", "positions_angstrom": [[7.891, 5.193, 6.246], [9.232, 2.112, 10.38], [6.822, 0.282, 7.976], [1.609, 0.13, 7.927], [1.936, 1.467, 10.197], [0.536, 1.276, 5.805], [8.693, 3.921, 6.911], [8.406, 7.182, 7.948], [1.263, 8.36, 12.278], [0.491, 7.145, 7.84], [8.677, 4.883, 9.944], [7.811, 1.657, 9.784], [2.058, 3.404, 5.297], [9.74, 7.282, 8.886], [9.697, 6.125, 10.026], [7.008, 8.881, 9.877], [4.563, 2.6, 8.185], [2.543, 7.703, 11.456], [2.256, 4.768, 11.185], [7.187, 5.368, 10.187], [5.439, 8.671, 7.68], [6.976, 8.64, 11.508], [3.94, 5.146, 5.158], [1.858, 6.798, 5.567], [2.644, 5.012, 9.625], [4.308, 0.776, 5.856], [5.889, 5.906, 10.952], [9.982, 10.014, 14.026], [6.03, 9.64, 8.83], [7.02, 7.79, 5.774], [4.808, 9.736, 15.51], [3.882, 0.911, 11.839], [7.302, 1.797, 8.242], [9.934, 8.69, 9.617], [4.41, 7.724, 5.412], [0.564, 7.515, 6.244], [9.358, 0.773, 14.856], [9.622, 7.086, 5.616], [4.414, 2.258, 5.108], [3.267, 2.071, 10.92], [9.874, 1.366, 11.652], [1.221, 1.483, 8.729], [6.127, 2.892, 8.283], [3.434, 6.524, 5.894], [5.358, 4.808, 11.996], [3.928, 3.719, 7.23], [5.436, 10.142, 5.499], [4.317, 1.161, 7.448], [8.194, 6.815, 6.367], [3.628, 3.622, 5.642], [8.135, 2.38, 6.958], [2.663, 6.155, 11.984], [0.884, 2.815, 6.226], [3.536, 6.479, 7.504], [10.167, 1.67, 9.115], [1.424, 10.497, 6.305], [8.848, 4.271, 8.471], [2.868, 0.084, 5.568], [5.616, 8.594, 6.063], [8.963, 3.622, 10.927], [0.703, 9.109, 5.986], [3.706, 8.748, 11.855], [2.968, 3.382, 11.846], [4.788, 10.134, 9.78], [10.112, 3.799, 6.137], [4.146, 2.601, 9.714], [3.39, 6.367, 9.098], [1.507, 2.741, 7.742], [4.857, 6.329, 9.775], [8.398, 8.716, 12.165], [4.592, 10.027, 11.398], [2.551, 7.6, 9.829], [3.427, 0.492, 20.019], [6.812, 5.629, 19.972], [10.383, 0.22, 22.095], [8.636, 9.604, 21.808], [10.618, 2.949, 19.305], [6.884, 9.282, 23.62], [8.634, 6.88, 21.616], [8.631, 1.631, 21.609], [10.215, 4.51, 18.118], [0.048, 7.129, 15.081], [3.841, 1.881, 16.159], [5.132, 8.135, 23.197], [8.578, 3.114, 17.772], [10.447, 0.519, 19.942], [1.632, 8.136, 23.201], [1.632, 4.358, 21.811], [8.488, 8.387, 17.85], [5.132, 9.605, 21.805], [8.632, 2.882, 23.195], [6.825, 0.31, 20.013], [8.633, 4.356, 21.808], [2.6, 7.284, 15.335], [8.647, 7.135, 19.465], [3.384, 1.589, 23.564], [3.387, 6.841, 23.573], [5.044, 8.24, 17.948], [6.883, 5.469, 22.099], [1.917, 3.557, 16.617], [1.852, 1.793, 19.5], [6.848, 8.126, 19.814], [5.13, 4.357, 21.809], [6.879, 6.841, 23.568], [6.882, 1.59, 23.562], [5.648, 0.597, 17.753], [10.394, 8.184, 19.603], [5.129, 6.882, 21.613], [1.212, 5.844, 17.68], [5.13, 1.631, 21.608], [10.379, 1.588, 23.567], [1.632, 9.606, 21.808], [3.382, 0.22, 22.093], [1.629, 6.884, 21.618], [3.337, 6.158, 19.926], [8.732, 1.754, 19.449], [8.634, 8.134, 23.199], [6.903, 9.519, 18.378], [3.381, 9.282, 23.621], [1.629, 1.633, 21.611], [5.131, 2.882, 23.194], [10.384, 9.281, 23.624], [10.38, 6.839, 23.577], [1.519, 6.979, 19.386], [10.382, 5.472, 22.102], [1.226, 5.557, 15.547], [1.631, 2.884, 23.197], [6.884, 0.219, 22.093], [3.381, 5.472, 22.101], [8.316, 3.301, 15.631], [10.359, 5.654, 19.905], [5.118, 5.284, 18.012], [7.803, 0.992, 15.376], [6.901, 4.328, 18.342], [5.18, 6.823, 19.426], [5.118, 1.52, 19.486], [6.882, 4.03, 23.622], [6.776, 2.833, 19.606], [8.51, 0.374, 18.141], [2.151, 8.417, 18.127], [6.183, 3.246, 16.651], [10.382, 4.029, 23.624], [3.46, 8.628, 16.55], [3.38, 4.03, 23.624], [8.486, 5.617, 18.09], [0.538, 2.96, 12.89], [5.54, 2.211, 14.014], [4.054, 4.718, 15.17], [3.989, 3.795, 16.917], [10.082, 9.637, 11.456], [10.301, 0.925, 16.161], [1.618, 1.668, 13.901], [6.251, 7.226, 11.806], [10.488, 9.779, 18.064], [9.438, 2.318, 14.166], [1.102, 4.489, 13.951], [5.485, 4.133, 13.871], [9.924, 4.481, 16.054], [5.629, 1.001, 15.629], [6.022, 9.84, 12.106], [1.998, 9.834, 15.673], [1.038, 8.585, 14.386], [7.333, 4.504, 14.506], [1.826, 1.552, 15.891], [3.621, 2.844, 18.91], [1.681, 0.814, 17.864], [0.767, 4.252, 11.323]]}, "notes_on_the_results": {"known_limit": "Where our DFT code holds a lanthanide's 4f shell in the core, it uses pslibrary's PAW files with an added f projector. That projector was set by agreement with VASP, so a repeat in VASP isn't wholly independent. "}, "run_times": ["melt and quench of 2 cells with the learned potential PET-MAD, 64 runs (167 atoms): 2,020 to 5,222 s each on 4 vCPUs (AMD EPYC, Intel Xeon).", "r²SCAN relaxation in our DFT code, 128 runs (167 atoms): 122 to 805 s each on 16 vCPUs (AMD EPYC, Intel Xeon).", "HSE06 single point in our DFT code, 4 runs (167 atoms): 458 to 646 s each on 16 vCPUs (AMD EPYC)."]}